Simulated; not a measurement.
{"series": "added HF, on Si(111), with one H on each top Si atom", "what_changes": "the coverage", "about": "These values are gathered from the members' own records, and the series may have further members that aren't given here. A pair of members is compared in the methods that have both. The methods disagree on it if two put it in opposite orders, each by more than any stated margin, and it's otherwise too close to tell if one is within that margin. Signs are counted likewise. A percentage is null where the mean size is within the margin. Agreement between methods doesn't show that they're right.", "quantities": [{"quantity": "the mean energy of HF(g) → HF(surface, split or whole), in eV", "methods_and_checks": ["r²SCAN+rVV10, on the lowest structures that a search on learned potentials and DFT's relaxations found. A mean or a change counts from the starting surface. RPBE, rev-vdW-DF2 and HSE06 are single points on the r²SCAN+rVV10 structures and lattice, and of those only rev-vdW-DF2 has dispersion. The cell keeps the untreated lattice, so a modified layer can be strained. Energies have no zero-point, thermal or spin–orbit terms, and none is a barrier. Against measurements, r²SCAN+rVV10 overbound atoms on metals by a mean 12% of their bonds (28% for halogens), where RPBE erred by 5%, and its shifts of levels were off by 38%. Both missed our marks. No binding energy was checked on a semiconductor."], "members": [{"member": "0.9 per nm², or 1/9 for each (1×1) cell of the unreconstructed face", "note": "Back bonds broken in the cell: 1. Added atoms that lie beneath a neighbour: 0. Atoms other than H, N, O, S and halogens that lie over 1.2 Å from the starting places that they best match: 1 Si (up to 1.4 Å). Still whole: 0 of the 1 HF.", "r²SCAN+rVV10": -0.48, "RPBE": -0.18, "rev-vdW-DF2": -0.44, "HSE06": -0.25}, {"member": "1.7 per nm², or 2/9 for each (1×1) cell of the unreconstructed face", "note": "Back bonds broken in the cell: 3. Added atoms that lie beneath a neighbour: 0. Atoms other than H, N, O, S and halogens that lie over 1.2 Å from the starting places that they best match: 1 Si (up to 7.0 Å; 1 lifted by over 1.5 Å, and at most 2.3). Still whole: 0 of the 2 HF. New bonds among the surface's own atoms: 1 Si–Si.", "r²SCAN+rVV10": -0.91, "RPBE": -0.54, "rev-vdW-DF2": -0.81, "HSE06": -0.72}, {"member": "2.6 per nm², or 1/3 for each (1×1) cell of the unreconstructed face", "note": "Back bonds broken in the cell: 3. Added atoms that lie beneath a neighbour: 0. Atoms other than H, N, O, S and halogens that lie over 1.2 Å from the starting places that they best match: 1 Si (up to 4.1 Å; 1 lifted by over 1.5 Å, and at most 3.2). Still whole: 0 of the 3 HF.", "r²SCAN+rVV10": -1.14, "RPBE": -0.76, "rev-vdW-DF2": -1.03, "HSE06": -0.93}, {"member": "3.5 per nm², or 4/9 for each (1×1) cell of the unreconstructed face", "note": "Back bonds broken in the cell: 5. Added atoms that lie beneath a neighbour: 0. Atoms other than H, N, O, S and halogens that lie over 1.2 Å from the starting places that they best match: 2 Si (up to 4.5 Å; 2 lifted by over 1.5 Å, and at most 3.3). Still whole: 0 of the 4 HF. New bonds among the surface's own atoms: 1 Si–Si.", "r²SCAN+rVV10": -1.12, "RPBE": -0.79, "rev-vdW-DF2": -1.02, "HSE06": -0.93}, {"member": "5.2 per nm², or 2/3 for each (1×1) cell of the unreconstructed face", "note": "Back bonds broken in the cell: 6. Added atoms that lie beneath a neighbour: 0. Atoms other than H, N, O, S and halogens that lie over 1.2 Å from the starting places that they best match: 2 Si (up to 4.6 Å; 2 lifted by over 1.5 Å, and at most 3.3). Still whole: 0 of the 6 HF.", "r²SCAN+rVV10": -1.13, "RPBE": -0.73, "rev-vdW-DF2": -1.01, "HSE06": -0.91}], "agreement": {"margin": 0.03, "all methods": {"on_each_member's_sign": {"agree": 5, "disagree": 0}, "on_each_pair's_order": {"agree": 7, "disagree": 0, "too_close_to_tell": 3}}, "RPBE against r²SCAN+rVV10": {"on_each_member's_sign": {"agree": 5, "disagree": 0}, "on_each_pair's_order": {"agree": 7, "disagree": 0, "too_close_to_tell": 3}, "mean_difference": 0.356, "mean_absolute_difference_as_percent_of_the_mean_size": 37.2, "mean_absolute_difference_in_changes_between_members_as_percent_of_their_mean_size": 16.2}, "rev-vdW-DF2 against r²SCAN+rVV10": {"on_each_member's_sign": {"agree": 5, "disagree": 0}, "on_each_pair's_order": {"agree": 7, "disagree": 0, "too_close_to_tell": 3}, "mean_difference": 0.094, "mean_absolute_difference_as_percent_of_the_mean_size": 9.8, "mean_absolute_difference_in_changes_between_members_as_percent_of_their_mean_size": 11.0}, "HSE06 against r²SCAN+rVV10": {"on_each_member's_sign": {"agree": 5, "disagree": 0}, "on_each_pair's_order": {"agree": 7, "disagree": 0, "too_close_to_tell": 3}, "mean_difference": 0.208, "mean_absolute_difference_as_percent_of_the_mean_size": 21.8, "mean_absolute_difference_in_changes_between_members_as_percent_of_their_mean_size": 7.1}}}, {"quantity": "the rise of the vacuum level over the slab's inside, in eV", "methods_and_checks": ["r²SCAN+rVV10, on the lowest structures that a search on learned potentials and DFT's relaxations found. A mean or a change counts from the starting surface. RPBE, rev-vdW-DF2 and HSE06 are single points on the r²SCAN+rVV10 structures and lattice, and of those only rev-vdW-DF2 has dispersion. The cell keeps the untreated lattice, so a modified layer can be strained. Energies have no zero-point, thermal or spin–orbit terms, and none is a barrier. Against measurements, r²SCAN+rVV10 overbound atoms on metals by a mean 12% of their bonds (28% for halogens), where RPBE erred by 5%, and its shifts of levels were off by 38%. Both missed our marks. No binding energy was checked on a semiconductor. A rebuilt layer's shift of levels depends on the structure that its search ended in, which all the methods share. In 76 such layers a second search moved it by a mean 22% (0.24 eV) in r²SCAN+rVV10, and by up to 2 eV, with a change of sign. It moved 78 plain overlayers' shifts by a mean 4%, and seven of those by 0.05 to 0.5 eV."], "members": [{"member": "0.9 per nm², or 1/9 for each (1×1) cell of the unreconstructed face", "r²SCAN+rVV10": 0.39, "RPBE": 0.37, "rev-vdW-DF2": 0.38, "HSE06": 0.41}, {"member": "1.7 per nm², or 2/9 for each (1×1) cell of the unreconstructed face", "r²SCAN+rVV10": 0.26, "RPBE": 0.25, "rev-vdW-DF2": 0.25, "HSE06": 0.29}, {"member": "2.6 per nm², or 1/3 for each (1×1) cell of the unreconstructed face", "r²SCAN+rVV10": 0.51, "RPBE": 0.49, "rev-vdW-DF2": 0.5, "HSE06": 0.55}, {"member": "3.5 per nm², or 4/9 for each (1×1) cell of the unreconstructed face", "r²SCAN+rVV10": 0.48, "RPBE": 0.47, "rev-vdW-DF2": 0.47, "HSE06": 0.53}, {"member": "5.2 per nm², or 2/3 for each (1×1) cell of the unreconstructed face", "r²SCAN+rVV10": 0.92, "RPBE": 0.89, "rev-vdW-DF2": 0.91, "HSE06": 1.0}], "agreement": {"margin": 0.03, "all methods": {"on_each_member's_sign": {"agree": 5, "disagree": 0}, "on_each_pair's_order": {"agree": 9, "disagree": 0, "too_close_to_tell": 1}}, "RPBE against r²SCAN+rVV10": {"on_each_member's_sign": {"agree": 5, "disagree": 0}, "on_each_pair's_order": {"agree": 9, "disagree": 0, "too_close_to_tell": 1}, "mean_difference": -0.018, "mean_absolute_difference_as_percent_of_the_mean_size": 3.5, "mean_absolute_difference_in_changes_between_members_as_percent_of_their_mean_size": 3.5}, "rev-vdW-DF2 against r²SCAN+rVV10": {"on_each_member's_sign": {"agree": 5, "disagree": 0}, "on_each_pair's_order": {"agree": 9, "disagree": 0, "too_close_to_tell": 1}, "mean_difference": -0.01, "mean_absolute_difference_as_percent_of_the_mean_size": 2.0, "mean_absolute_difference_in_changes_between_members_as_percent_of_their_mean_size": 0.0}, "HSE06 against r²SCAN+rVV10": {"on_each_member's_sign": {"agree": 5, "disagree": 0}, "on_each_pair's_order": {"agree": 9, "disagree": 0, "too_close_to_tell": 1}, "mean_difference": 0.044, "mean_absolute_difference_as_percent_of_the_mean_size": 8.6, "mean_absolute_difference_in_changes_between_members_as_percent_of_their_mean_size": 9.7}}}, {"quantity": "the energy to take off SiF₂(g), in eV", "methods_and_checks": ["r²SCAN+rVV10. Each value is one local removal from the lowest structure that a search found, with ligands from within 5 Å. What stays behind was only relaxed, so a value is an upper bound, and can jump by several eV between members with the atom that was within reach and how well its hole heals. All the methods share those structures, so their agreement doesn't make such a jump a trend in etching. None has been checked against a measurement. RPBE, rev-vdW-DF2 and HSE06 are single points on the r²SCAN+rVV10 structures and lattice, and of those only rev-vdW-DF2 has dispersion. The cell keeps the untreated lattice, so a modified layer can be strained. Energies have no zero-point, thermal or spin–orbit terms, and none is a barrier."], "members": [{"member": "1.7 per nm², or 2/9 for each (1×1) cell of the unreconstructed face", "note": "Bonds cut: 1 Si–Si and 1 Si–H. It had 2 of its 2 ligands already.", "r²SCAN+rVV10": 1.85, "RPBE": 1.18, "rev-vdW-DF2": 1.52, "HSE06": 1.52}, {"member": "2.6 per nm², or 1/3 for each (1×1) cell of the unreconstructed face", "note": "Bonds cut: 1 Si–Si and 1 Si–F. It had 2 of its 2 ligands already.", "r²SCAN+rVV10": 2.23, "RPBE": 1.52, "rev-vdW-DF2": 1.85, "HSE06": 1.92}, {"member": "3.5 per nm², or 4/9 for each (1×1) cell of the unreconstructed face", "note": "Bonds cut: 1 Si–Si and 1 Si–F. It had 2 of its 2 ligands already.", "r²SCAN+rVV10": 2.41, "RPBE": 1.63, "rev-vdW-DF2": 2.0, "HSE06": 2.07}, {"member": "5.2 per nm², or 2/3 for each (1×1) cell of the unreconstructed face", "note": "Bonds cut: 1 Si–Si and 1 Si–F. It had 2 of its 2 ligands already. With the rest in its lowest known form it would be 1.88 eV in r²SCAN+rVV10.", "r²SCAN+rVV10": 2.14, "RPBE": 1.35, "rev-vdW-DF2": 1.74, "HSE06": 1.82}], "agreement": {"margin": 0.03, "all methods": {"on_each_member's_sign": {"agree": 4, "disagree": 0}, "on_each_pair's_order": {"agree": 6, "disagree": 0}}, "RPBE against r²SCAN+rVV10": {"on_each_member's_sign": {"agree": 4, "disagree": 0}, "on_each_pair's_order": {"agree": 6, "disagree": 0}, "mean_difference": -0.738, "mean_absolute_difference_as_percent_of_the_mean_size": 34.2, "mean_absolute_difference_in_changes_between_members_as_percent_of_their_mean_size": 24.3}, "rev-vdW-DF2 against r²SCAN+rVV10": {"on_each_member's_sign": {"agree": 4, "disagree": 0}, "on_each_pair's_order": {"agree": 6, "disagree": 0}, "mean_difference": -0.38, "mean_absolute_difference_as_percent_of_the_mean_size": 17.6, "mean_absolute_difference_in_changes_between_members_as_percent_of_their_mean_size": 14.7}, "HSE06 against r²SCAN+rVV10": {"on_each_member's_sign": {"agree": 4, "disagree": 0}, "on_each_pair's_order": {"agree": 6, "disagree": 0}, "mean_difference": -0.325, "mean_absolute_difference_as_percent_of_the_mean_size": 15.1, "mean_absolute_difference_in_changes_between_members_as_percent_of_their_mean_size": 5.6}}}, {"quantity": "the energy to take off SiF₃(g), in eV", "methods_and_checks": ["r²SCAN+rVV10. Each value is one local removal from the lowest structure that a search found, with ligands from within 5 Å. What stays behind was only relaxed, so a value is an upper bound, and can jump by several eV between members with the atom that was within reach and how well its hole heals. All the methods share those structures, so their agreement doesn't make such a jump a trend in etching. None has been checked against a measurement. RPBE, rev-vdW-DF2 and HSE06 are single points on the r²SCAN+rVV10 structures and lattice, and of those only rev-vdW-DF2 has dispersion. The cell keeps the untreated lattice, so a modified layer can be strained. Energies have no zero-point, thermal or spin–orbit terms, and none is a barrier."], "members": [{"member": "2.6 per nm², or 1/3 for each (1×1) cell of the unreconstructed face", "note": "Bonds cut: 1 Si–Si. It had 3 of its 3 ligands already.", "r²SCAN+rVV10": 3.08, "RPBE": 2.56, "rev-vdW-DF2": 3.05, "HSE06": 2.95}, {"member": "3.5 per nm², or 4/9 for each (1×1) cell of the unreconstructed face", "note": "Bonds cut: 1 Si–Si. It had 3 of its 3 ligands already.", "r²SCAN+rVV10": 3.28, "RPBE": 2.74, "rev-vdW-DF2": 3.25, "HSE06": 3.11}, {"member": "5.2 per nm², or 2/3 for each (1×1) cell of the unreconstructed face", "note": "Bonds cut: 1 Si–Si. It had 3 of its 3 ligands already.", "r²SCAN+rVV10": 2.98, "RPBE": 2.37, "rev-vdW-DF2": 2.91, "HSE06": 2.81}], "agreement": {"margin": 0.03, "all methods": {"on_each_member's_sign": {"agree": 3, "disagree": 0}, "on_each_pair's_order": {"agree": 3, "disagree": 0}}, "RPBE against r²SCAN+rVV10": {"on_each_member's_sign": {"agree": 3, "disagree": 0}, "on_each_pair's_order": {"agree": 3, "disagree": 0}, "mean_difference": -0.557, "mean_absolute_difference_as_percent_of_the_mean_size": 17.9, "mean_absolute_difference_in_changes_between_members_as_percent_of_their_mean_size": 30.0}, "rev-vdW-DF2 against r²SCAN+rVV10": {"on_each_member's_sign": {"agree": 3, "disagree": 0}, "on_each_pair's_order": {"agree": 3, "disagree": 0}, "mean_difference": -0.0433, "mean_absolute_difference_as_percent_of_the_mean_size": 1.4, "mean_absolute_difference_in_changes_between_members_as_percent_of_their_mean_size": 13.3}, "HSE06 against r²SCAN+rVV10": {"on_each_member's_sign": {"agree": 3, "disagree": 0}, "on_each_pair's_order": {"agree": 3, "disagree": 0}, "mean_difference": -0.157, "mean_absolute_difference_as_percent_of_the_mean_size": 5.0, "mean_absolute_difference_in_changes_between_members_as_percent_of_their_mean_size": 13.3}}}]}